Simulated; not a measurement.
{"step": "Hf(HBr)(NH2)Br3* → Hf(NH2)Br3* + HBr*", "face": "HfN(100)", "about": "Part of a network of reactions for the thermal atomic layer deposition of HfN on itself. The slab was cut from the crystal at rev-vdW-DF2's lattice (a = 4.529 Å), and is 6.9 Å thick, with its lowest 50% of atoms held and Hf and N outermost. In rev-vdW-DF2 it had the lowest surface energy of 6 endings with the film's own formula, of 6 low-index faces that aren't polar, each in its smallest cell. In rev-vdW-DF2's tests of this slab with Cl, CO and an adatom, a finer k-mesh than the energies' moved an energy of adsorption by up to 0.02 eV (1.1%), a wider cell (where the site was the same) by 0.01 eV (0.6%), and more held layers by 0.07 eV (3.0%), where the percentages are of those energies' mean size. Its low work function can bring the program's warning of density in the vacuum, but 7.5 Å more vacuum moved the energies of NH₃, NH₂ and Br by at most 0.001 eV (0.1% of their binding). Vibrations are taken on a rigid slab, so by the reduced mass the stretch of a bond to one of its N, other than H's, can be a quarter or more too low.", "method": "Plane-wave PAW DFT in our DFT code. rev-vdW-DF2 made the structures and vibrations, from starts that learned potentials proposed, and r²SCAN+rVV10, optB88-vdW and RPBE are single points on those structures. optB88-vdW is close kin to rev-vdW-DF2, so their agreement shows little, and RPBE has no dispersion, so it binds large fragments too weakly. A star marks what is adsorbed. Each fragment is alone in its cell on a clean face, where a film that grows is crowded and rough. Energies are electronic, with no zero-point energy unless they say so. The slab is Hf40N40, with its lowest 40 atoms held, in a cell of 1.03 nm² by 25 Å, with a dipole correction. Its k-mesh is 2×2 shifted for structures and 3×3 for energies, which are extrapolated from a Gaussian smearing of 0.2 eV. Each energy had a search for lower electronic states. rev-vdW-DF2's also tested for a magnet, and the other methods have spin only where it found one. Wavenumbers are with the slab held still, so by the reduced mass the stretch of a bond to one of its atoms is too low, by up to about half where that atom is much the lighter. Reactants and products are each at their lowest found, and apart, from runs that aren't among those timed here. Atoms count as bonded within 1.22 times the sum of their covalent radii plus 0.1 Å, and hollows of different stacking aren't told apart.", "search": "The learned potential PET-MAD began 18 scans and 40 guesses with the bonds half made, and refined the lowest, which it also tried at 24 other places. Another learned potential climbed from 32 copies of the lowest tops. DFT tried 1 of the lowest paths, and a lower one may exist. Moves between sites and conformers are taken to be faster than the step. One calculator jumped between all these structures, which is the likely cause of any warning on its trajectory's energy.", "known_errors": ["Against 15 barriers of small molecules on Ru, Rh, Ir and NiAl, derived from measurements (three are those of functionals that match molecular beams, one of them RPBE), the mean absolute error was 0.41 eV (46% of the mean size) in rev-vdW-DF2, 0.50 (55%) in r²SCAN+rVV10, 0.35 (39%) in optB88-vdW and 0.16 (18%) in RPBE. On average rev-vdW-DF2 put the 7 from the gas 0.56 eV (77%) too low, the 5 splittings on the surface 0.29 eV (31%) too low and the 3 recombinations 0.28 eV (22%) too high. In rev-vdW-DF2, 29 differences between them of over 0.2 eV (0.87 on average) were 58% off, and 86% had the right sign. So rev-vdW-DF2 missed our pass mark (0.2 eV and 25%, with differences under 50% off and 85% right in sign). RPBE met it. Trends between faces are barely tested. No measured case had a halogen, a precursor or a large ligand, or was on Mo or a silicide.", "In all 26 whole reactions that were checked against tabulated enthalpies (of metal halides, carbonyls and RuO₄), all four methods put the way from the gaseous precursor to the film too far uphill, by a mean 1.6 to 1.9 eV a molecule (47% to 57% of the mean size). Their spread doesn't show this error, and how it's shared among the steps is unknown.", "A random 162 steps were searched again on PET-MAD alone, about three times as hard and from another seed. In rev-vdW-DF2 its top was over 0.1 eV lower (about 14% of a typical barrier) in 24, and that much higher in 11. Only 10 of the lower ones were converged saddles that lead to the products, and those were at most 0.5 eV lower.", "As a test of the program alone, VASP made r²SCAN+rVV10 single points on the same structures for 1099 steps of smaller fragments without spin. Its barriers differed from our DFT code's by a mean 0.004 eV (0.6% of their mean size), and by at most 0.03."], "outcome": "The top is a saddle that was converged on DFT's forces, with a negative curvature along its mode. DFT relaxations from its two sides gave the structures before and after it. Those could stop at 0.05 eV/Å, so either may be a shelf and no true minimum.", "top_above_the_reactants_eV": {"rev-vdW-DF2": 0.17, "r²SCAN+rVV10": 0.23, "optB88-vdW": 0.19, "RPBE": -0.01, "range": "0.24 eV, 160% of their mean size (0.06 eV without RPBE)"}, "rates": {"about": "By transition-state theory, at kT/h over the highest in free energy of the top and the two sides, with no tunnelling, diffusion or count of equivalent paths. Where two fragments meet, a constant is per site, and is to be multiplied by both coverages. The adsorbate's atoms vibrate harmonically on a rigid slab, with imaginary modes and those under 50 cm⁻¹ raised to that, which understates the entropy of what is loosely bound.", "°C": [200, 300, 400], "forward": {"rev-vdW-DF2_zero_point_change_to_the_top_eV": 0.0, "rev-vdW-DF2_prefactor_over_the_top_at_300_°C_per_s": "1.6e+12", "log10_rate_constant_per_s": {"rev-vdW-DF2": [10.4, 10.7, 10.9], "r²SCAN+rVV10": [9.8, 10.2, 10.5], "optB88-vdW": [10.2, 10.6, 10.8], "RPBE": [12.3, 12.3, 12.3], "range": [2.5, 2.1, 1.8], "range_without_RPBE": [0.6, 0.5, 0.4]}}}, "in_rev-vdW-DF2": {"apart": {"Hf(HBr)(NH2)Br3*": "Hf to 4 Hf and 1 N; Br to 1 Hf (×3); N to 1 Hf", "Hf(NH2)Br3*": "Hf to 4 Hf and 1 N; Br to 1 Hf (×3); N to 1 Hf"}, "along_the_path": {"before": {"eV_against_the_top_on_the_structures_mesh": -0.17, "parting_Hf1–Br2_Å": 3.06, "bonded": "Hf to 4 Hf and 1 N; Br to 1 Hf (×3); N to 1 Hf"}, "top": {"eV_against_the_top_on_the_structures_mesh": 0.0, "parting_Hf1–Br2_Å": 4.37, "bonded": "Hf to 4 Hf and 1 N; Br to 1 Hf (×3); N to 1 Hf"}, "after": {"eV_against_the_top_on_the_structures_mesh": -0.29, "parting_Hf1–Br2_Å": 4.82, "bonded": "Hf to 4 Hf and 1 N; Br to 1 Hf (×4); N to 1 Hf"}}, "at_the_top": {"bonds_to_the_slab_Å": {"Hf1–N(s)": [2.11], "Hf1–Hf(s)": [3.15, 3.16, 3.17, 3.18], "Br4–Hf(s)": [2.78], "Br5–Hf(s)": [2.79], "Br6–Hf(s)": [2.8], "N7–Hf(s)": [2.27]}, "own_bonds_Å": {"Br2–H3": 1.45, "Hf1–Br4": 2.65, "Hf1–Br5": 2.69, "Hf1–Br6": 2.67, "Hf1–N7": 2.19, "N7–H8": 1.02, "N7–H9": 1.03}, "bader_charge_e": -0.83, "bader_charges_e": {"Hf1": 1.81, "Br2": -0.17, "H3": 0.14, "Br4": -0.66, "Br5": -0.67, "Br6": -0.66, "N7": -1.33, "H8": 0.35, "H9": 0.35}, "work_function_eV": {"clean": 2.87, "with_it": 3.63}, "d_band_centre_of_the_bonded_atoms_when_clean_eV": 1.44, "largest_move_of_a_slab_atom_Å": 0.15, "wavenumbers_cm-1": "11i 21 38 44 53 58 80 88 108 112 115 148 166 175 190 194 239 258 354 471 510 663 689 1485 2365 3343 3412", "structure_Å": "Hf1 0.00 0.00 2.15; Br2 -2.36 -0.16 5.82; H3 -2.12 -1.17 4.82; Br4 1.06 2.35 2.74; Br5 2.34 -1.17 2.75; Br6 -1.21 -2.31 2.75; N7 -1.96 0.97 2.28; H8 -2.71 0.43 2.71; H9 -1.96 1.89 2.73; Hf(s) 1.03 2.06 -0.03; Hf(s) 2.06 -1.03 -0.02; Hf(s) -2.07 1.03 0.01; Hf(s) -1.04 -2.06 -0.04; N(s) -0.01 0.00 0.04"}}, "notes": ["HBr* has no energy, as it relaxed to Br* + H*."], "doubts": ["Some of these results are doubtful; see the notes after them."], "notes_on_the_results": {"doubts": ["No minimum was found for HBr on this face, so the barrier leaves out the products. With HBr as a gas they lie 0.34 eV above the reactants in rev-vdW-DF2, and 0.16 eV above this top, so freeing it takes at least that much more."]}, "run_times": ["a search for a fragment's poses with the learned potential PET-MAD (89 atoms): 674 s on 16 vCPUs (AMD EPYC).", "a search for a step's saddles with the learned potential PET-MAD (89 atoms): 1,037 s on 16 vCPUs (AMD EPYC).", "rev-vdW-DF2 search for a saddle and its ends in our DFT code, with the learned potential PET-MAD choosing the steps (89 atoms): 2,945 s on 16 vCPUs (Intel Xeon).", "rev-vdW-DF2 relaxation of a slab in our DFT code (80 atoms): 41 s on 16 vCPUs (AMD EPYC).", "rev-vdW-DF2 single point on a slab in our DFT code, with a search for lower electronic states, 3 runs (80 to 89 atoms): 50 to 641 s each on 16 vCPUs (AMD EPYC, Intel Xeon).", "r²SCAN+rVV10 single point on a slab in our DFT code, with a search for lower electronic states, 2 runs (80 to 89 atoms): 185 to 344 s each on 16 vCPUs (AMD EPYC, Intel Xeon).", "optB88-vdW single point on a slab in our DFT code, with a search for lower electronic states, 2 runs (80 to 89 atoms): 68 to 71 s each on 16 vCPUs (AMD EPYC).", "RPBE single point on a slab in our DFT code, with a search for lower electronic states, 2 runs (80 to 89 atoms): 60 to 112 s each on 16 vCPUs (AMD EPYC, Intel Xeon).", "searches for saddles and their ends with a learned potential, and not DFT (89 atoms): 34 s on one shared H100.", "rev-vdW-DF2 force constants of an adsorbate by finite differences in our DFT code, 2 runs (89 atoms): 369 to 383 s each on 16 vCPUs (AMD EPYC)."]}